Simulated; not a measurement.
{"formula": "CsEuCl3", "space_group": "Pm-3m", "property": "band gap", "method": {"name": "HSE06, without phonons or spin–orbit coupling", "program": "our DFT code", "known_error": "In our tests on three rock-salt chalcogenides of divalent europium, HSE06's gap was 1 to 1.5 eV narrower than the measured one, and we have no test on its other compounds."}, "notes": ["With divalent europium this gap depends on the code: VASP's is usually about 0.3 eV narrower than our DFT code's.", "HSE06 with spin–orbit coupling isn't set up here for magnets.", "The remaining notes are on the crystal's structure and ground state.", "A real form can lie above another if it is made at high pressure or temperature. DFT can also misrank two forms, as r²SCAN puts rutile above anatase, and hcp Co above bcc.", "r²SCAN can make the volume of a compound of divalent Eu 5% too small.", "r²SCAN puts europium's filled 4f states too high, so the real gap may be much wider than r²SCAN's.", "r²SCAN+rVV10 can choose the wrong magnetic order, or give one to a crystal that really has none."], "caution": "The crystal's structure or ground state is in some doubt; see the notes after the results.", "values": {"band_gap_eV": 2.93, "gap_type": "direct", "valence_top_at": "Γ", "conduction_bottom_at": "Γ", "least_direct_gap_eV": 2.93, "band_gap_with_spin_orbit_eV": null}, "measured": ["Measured on CsEuCl3 (P4/mbm): optical gap 2.91 eV (powder, diffuse reflectance)."], "structure": {"cell": {"a": 5.58}, "sites": [["Cs", "1a", 0, 0, 0], ["Eu", "1b", 0.5, 0.5, 0.5], ["Cl", "3c", 0, 0.5, 0.5]], "relaxed_in": "r²SCAN+rVV10", "starting_structure": "a calculated one from the Materials Project"}, "ground_state": {"method": "r²SCAN+rVV10", "program": "our DFT code", "energy_above_hull_meV_per_atom": 17, "band_gap_eV": 1.01, "magnetic_order": "ferromagnetic"}, "notes_on_the_results": {"notes": ["Both edges belong to the majority spin.", "The remaining notes are on the crystal's structure and ground state.", "Another structure of this formula, one from the Materials Project in space group Pnma, lies 13 meV per atom below the crystal."]}, "run_times": {"this_property": ["Our DFT code, HSE06 single point with band energies (5 atoms, 54 k-points, bands at 2 k-points, spin-polarised): 17 s on 16 vCPUs (AMD EPYC)."]}}